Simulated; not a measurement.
{"formula": "Na2PbRu3O8", "space_group": "R3m", "property": "refractive index and optical absorption", "method": {"name": "r²SCAN by independent particles, moved to HSE06's gap, without excitons, local fields, phonons or spin–orbit coupling", "program": "dft", "known_error": "We have no test on magnets, and in our tests on 54 other crystals with direct gaps over 1.2 eV, it missed the refractive index measured below the gap by 3% on average."}, "notes": ["Spin–orbit coupling, which is left out, may change the gap and this spectrum.", "The onsets share the error of HSE06's gap. In our one test on a magnet of a 4d or 5d metal HSE06's gap was about 2 eV wider than the measured one, and in 44 magnetic insulators of 3d metals it missed by 0.7 eV on average.", "The remaining notes are on the crystal's structure and ground state.", "The magnetic orders were compared without spin–orbit coupling, which is strong on Ru, and can change which is lowest.", "r²SCAN can choose the wrong magnetic order, or give one to a crystal that really has none."], "caution": "Some of these results are doubtful; see the notes after them.", "values": {"refractive_index_at_long_wavelengths": 2.92, "electronic_permittivity": 8.55, "refractive_index_at_589_nm": 2.72, "refractive_index_at_589_nm_by_polarisation": {"across c": 2.95, "along c": 2.38}, "birefringence_at_long_wavelengths": 0.824, "birefringence_at_589_nm": 0.459, "abbe_number": null, "onset_of_direct_absorption_at_1_per_μm_eV": 1.4, "onset_above_band_gap_eV": 0.18, "onset_of_direct_absorption_at_10_per_μm_eV": 1.53, "direct_absorption_at_589_nm_per_μm": 30, "efficiency_of_an_ideal_solar_cell_0.5_μm_thick_by_direct_absorption_percent": 28.7}, "structure": {"cell": {"a": 6.012, "c": 17.488}, "sites": [["Na", "3a", 0, 0, 0], ["Na", "3a", 0, 0, 0.3742], ["Pb", "3a", 0, 0, 0.6292], ["Ru", "9b", 0.1764, 0.8236, 0.8354], ["O", "3a", 0, 0, 0.2409], ["O", "3a", 0, 0, 0.7816], ["O", "9b", 0.1507, 0.8493, 0.1032], ["O", "9b", 0.1813, 0.8187, 0.5622]], "relaxed_in": "r²SCAN", "starting_structure": "a calculated one from the Alexandria database"}, "ground_state": {"method": "r²SCAN", "program": "dft", "energy_above_hull_meV_per_atom": 57, "magnetic_order": "antiferromagnetic"}, "notes_on_the_results": {"notes": ["Every transition is moved up by 0.86 eV, which makes the least direct gap 1.24 eV, as in HSE06. That is also its band gap, to within 0.02 eV.", "The transition across r²SCAN's least direct gap is forbidden or nearly so: its Kane energy 2|p|²/m is under 0.01 eV. No transition at that point up to 3.0 eV higher has a mean Kane energy of 1 eV.", "Some polarisation reaches 1 per μm at 1.39 eV, and at 1.52 eV all of them do, a spread of 0.14 eV. By axis, it is first reached at 1.39 eV across c and 1.44 eV along c.", "Up to 8 eV, the mean ε₂, smoothed by 0.1 eV, has peaks of 9.4 at 2.0 eV, 4.9 at 3.8 eV, 7.2 at 6.5 eV and 8.2 at 7.6 eV.", "Light of 589 nm lies above the direct gap, so the index there is the real part of a complex one, which we haven't tested and which can change fast with the wavelength. The mean index doesn't rise from 656 nm to 486, where it is 3.36 and 2.25, so it has no Abbe number.", "Sunlight (AM1.5G) offers 38.9 mA/cm² above the band gap of 1.22 eV, of which a film 500 nm thick on a mirror, with no reflection at its front, absorbs 33.8. With only the radiative loss of a perfect absorber with that gap, a film's efficiency would be 28.7%. That is as uncertain as the absorption near the edge.", "The shift exceeds the gap that it corrects, so the strength of the absorption near the edge is uncertain. Where that absorption is strong, the index is uncertain too, even at long wavelengths. In a magnet one shift for all transitions is crude, and those within an ion's own shell, which colour many such crystals, are missing. Its magnetic order, with its orbitals, has less symmetry than the given structure, and so adds to any difference between polarisations. Domains, or warmth, would average that part out. With Pb, spin–orbit coupling could lower the edge by anything from almost nothing to about 1.2 eV, and no value from this spectrum is corrected for that. If p, d or f levels of Pb form a band edge, spin–orbit coupling mixes them, which can brighten a weak or forbidden transition, though not one that parity forbids, and can shrink the spread between polarisations.", "The order of its spins splits polarisations that the given structure makes alike, so the spread of the onsets is unsure, and the birefringence may owe something to that order.", "HSE06 can hold up moments and open a false gap in a compound of a 4d or 5d metal that is really a metal, as many ruthenates and molybdates are.", "The remaining notes are on the crystal's structure and ground state.", "In its magnetic order, a distortion strains the crystal by up to 0.6% and shifts atoms by up to 0.03 Å, which is averaged out in the structure that is given.", "Without a U, the gap in r²SCAN of a compound with moments on an open d shell can be several times too narrow."]}, "run_times": {"this_property": ["HSE06 single point with band energies (28 atoms, 18 k-points, bands at 7 k-points, spin-polarised): 80 s on 16 vCPUs (AMD EPYC).", "r²SCAN single point with independent-particle optics (28 atoms, 96 k-points, 238 bands, k·p interpolation between the k-points, spin-polarised): 5.1 min on 16 vCPUs (Intel Xeon).", "r²SCAN single point with independent-particle optics (28 atoms, 96 k-points, 1 k-point for the optics, 63 empty bands, spin-polarised): 57 s on 16 vCPUs (AMD EPYC).", "Together these used 2.0 vCPU-hours."]}}